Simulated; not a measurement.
{"formula": "Tc2Al", "space_group": "I4/mmm", "property": "plasma frequency and Fermi velocity", "method": {"name": "r²SCAN", "program": "The DFT code and BoltzTraP2 26.3.1", "known_error": "In our tests on 28 metals, its plasma frequencies missed the measured ones by 13% in the median and were mostly too high, most of all in the magnets Fe and FeSn, at 1.7 and 2.6 times the measured."}, "notes": ["BoltzTraP2 interpolated the bands from 525 irreducible k-points. The sums over the Fermi surface are at 300 K, without spin–orbit coupling. The plasma frequency is Drude's, unscreened. All electrons are taken to have one mean free path λ, which isn't calculated. Correlations that make electrons heavier are left out."], "values": {"plasma_frequency_eV": 4.96, "rms_fermi_velocity_1e5_m_per_s": 4.73, "resistivity_times_mean_free_path_1e-16_ohm_m2": 10.7, "lowest_plasma_frequency_eV": 4.39, "highest_plasma_frequency_eV": 5.21, "resistivity_times_mean_free_path_along_best_axis_1e-16_ohm_m2": 9.84, "resistivity_times_mean_free_path_along_worst_axis_1e-16_ohm_m2": 12.8}, "structure": {"cell": {"a": 2.969, "c": 9.469}, "sites": [["Tc", "4e", 0, 0, 0.3304], ["Al", "2a", 0, 0, 0]], "relaxed_in": "r²SCAN", "starting_structure": "a calculated one from the Materials Project"}, "ground_state": {"method": "r²SCAN", "program": "dft", "energy_above_hull_meV_per_atom": 0, "magnetic_order": "none"}, "notes_on_the_results": {"notes": ["The plasma frequency is 5.21 eV in the ab plane and 4.39 along c, with a root mean square of 4.96. On their own k-mesh, these sums have 0.58 states per eV and atom at the Fermi level.", "The resistivity times λ is 9.84 × 10⁻¹⁶ Ω m² in the ab plane and 12.8 along c, with a harmonic mean of 10.7."]}, "run_times": {"this_property": ["r²SCAN single point with band energies, 3 runs (3 atoms, 1,125 k-points): from 7 s (bands at 161 k-points) to 8 s (bands at 525 k-points) on 4 vCPUs (AMD EPYC), summing to 22 s.", "BoltzTraP2, band interpolation and Boltzmann transport, 2 runs (3 atoms, 3 bands): 8 s (161 irreducible k-points) and 9 s (525 irreducible k-points) on 4 vCPUs (Intel Xeon).", "Together these used 2.6 vCPU-minutes."]}}